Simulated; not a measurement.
{"formula": "Pb3O2Br2", "space_group": "Pnma", "property": "infrared spectrum", "method": {"name": "r²SCAN+rVV10, from the harmonic vibrations at Γ and the Born charges, with the response to a field in r²SCAN", "program": "dft", "known_error": "In our tests of r²SCAN on 200 measured infrared and Raman lines of 41 crystals, half of the frequencies were within 1.6% and nine in ten within 7%, soft ones worst, but no intensity was compared with a measurement."}, "notes": ["By symmetry, the optical modes are 13Ag + 8B1g + 13B2g + 8B3g, seen in Raman spectra alone; 12B1u + 7B2u + 12B3u, seen in infrared spectra alone; and 8Au, seen in neither.", "Only a few kinds of bond are examined in naming a mode's motion, so it may also stretch others.", "The lines are at their harmonic, transverse frequencies. Stability away from Γ wasn't calculated. Intensities are areas, averaged over directions and for a mole of the formula as it's written. A relative one has the largest as 100, and is null where symmetry forbids the line. Brackets give the direction of the field that is absorbed. Only the main shares of the kinetic energy are given.", "The values leave out spin–orbit coupling.", "The remaining notes are on the crystal's structure and ground state.", "The gap in r²SCAN+rVV10 is typically 20 to 30% too narrow, by our tests.", "With spin–orbit coupling a gap in r²SCAN+rVV10 is usually too narrow, so it needn't be nearer the real one than the gap without."], "caution": "The crystal's structure or ground state is in some doubt; see the notes after the results.", "values": {"infrared_active_lines": 31, "strongest_line_cm-1": 354, "its_intensity_km_per_mol": 1130, "total_intensity_km_per_mol": 3549, "highest_polar_longitudinal_frequency_cm-1": 496, "lines": [{"frequency_cm-1": 25, "symmetry": "Ag", "relative_intensity": null, "raman_active": true, "kinetic_energy": "Pb 78%, Br 20%"}, {"frequency_cm-1": 25, "symmetry": "Au", "relative_intensity": null, "raman_active": false, "kinetic_energy": "Pb 91%"}, {"frequency_cm-1": 28, "symmetry": "B3u (∥ a)", "relative_intensity": 0, "raman_active": false, "kinetic_energy": "Pb 73%, Br 23%"}, {"frequency_cm-1": 32, "symmetry": "B2g", "relative_intensity": null, "raman_active": true, "kinetic_energy": "Pb 80%, Br 16%"}, {"frequency_cm-1": 33, "symmetry": "B1g", "relative_intensity": null, "raman_active": true, "kinetic_energy": "Pb 81%, Br 16%"}, {"frequency_cm-1": 33, "symmetry": "B3g", "relative_intensity": null, "raman_active": true, "kinetic_energy": "Pb 75%, Br 21%"}, {"frequency_cm-1": 43, "symmetry": "B1u (∥ c)", "relative_intensity": 0, "raman_active": false, "kinetic_energy": "Pb 93%"}, {"frequency_cm-1": 47, "symmetry": "Ag", "relative_intensity": null, "raman_active": true, "kinetic_energy": "Pb 52%, Br 47%"}, {"frequency_cm-1": 47, "symmetry": "B3u (∥ a)", "relative_intensity": 0, "raman_active": false, "kinetic_energy": "Pb 93%"}, {"frequency_cm-1": 51, "symmetry": "B1u (∥ c)", "relative_intensity": 0, "raman_active": false, "kinetic_energy": "Br 70%, Pb 29%"}, {"frequency_cm-1": 53, "symmetry": "B2g", "relative_intensity": null, "raman_active": true, "kinetic_energy": "Br 60%, Pb 40%"}, {"frequency_cm-1": 57, "symmetry": "Au", "relative_intensity": null, "raman_active": false, "kinetic_energy": "Br 55%, Pb 44%"}, {"frequency_cm-1": 58, "symmetry": "B3u (∥ a)", "relative_intensity": 5, "raman_active": false, "kinetic_energy": "Br 62%, Pb 38%"}, {"frequency_cm-1": 58, "symmetry": "Ag", "relative_intensity": null, "raman_active": true, "kinetic_energy": "Pb 56%, Br 43%"}, {"frequency_cm-1": 61, "symmetry": "Ag", "relative_intensity": null, "raman_active": true, "kinetic_energy": "Pb 73%, Br 26%"}, {"frequency_cm-1": 62, "symmetry": "B1u (∥ c)", "relative_intensity": 0, "raman_active": false, "kinetic_energy": "Pb 76%, Br 24%"}, {"frequency_cm-1": 63, "symmetry": "B2g", "relative_intensity": null, "raman_active": true, "kinetic_energy": "Pb 77%, Br 21%"}, {"frequency_cm-1": 64, "symmetry": "B3g", "relative_intensity": null, "raman_active": true, "kinetic_energy": "Pb 52%, Br 48%"}, {"frequency_cm-1": 66, "symmetry": "B2u (∥ b)", "relative_intensity": 0, "raman_active": false, "kinetic_energy": "Pb 94%"}, {"frequency_cm-1": 67, "symmetry": "B1g", "relative_intensity": null, "raman_active": true, "kinetic_energy": "Pb 63%, Br 36%"}, {"frequency_cm-1": 67, "symmetry": "B3u (∥ a)", "relative_intensity": 0, "raman_active": false, "kinetic_energy": "Pb 65%, Br 35%"}, {"frequency_cm-1": 70, "symmetry": "B2u (∥ b)", "relative_intensity": 15, "raman_active": false, "kinetic_energy": "Br 81%, Pb 19%"}, {"frequency_cm-1": 71, "symmetry": "B3g", "relative_intensity": null, "raman_active": true, "kinetic_energy": "Pb 64%, Br 35%"}, {"frequency_cm-1": 72, "symmetry": "B1g", "relative_intensity": null, "raman_active": true, "kinetic_energy": "Br 51%, Pb 49%"}, {"frequency_cm-1": 73, "symmetry": "Ag", "relative_intensity": null, "raman_active": true, "kinetic_energy": "Br 68%, Pb 32%"}, {"frequency_cm-1": 74, "symmetry": "B1u (∥ c)", "relative_intensity": 12, "raman_active": false, "kinetic_energy": "Br 69%, Pb 31%"}, {"frequency_cm-1": 75, "symmetry": "Au", "relative_intensity": null, "raman_active": false, "kinetic_energy": "Pb 54%, Br 45%"}, {"frequency_cm-1": 76, "symmetry": "B1u (∥ c)", "relative_intensity": 0, "raman_active": false, "kinetic_energy": "Pb 84%, Br 16%"}, {"frequency_cm-1": 77, "symmetry": "B2g", "relative_intensity": null, "raman_active": true, "kinetic_energy": "Br 54%, Pb 46%"}, {"frequency_cm-1": 79, "symmetry": "B2g", "relative_intensity": null, "raman_active": true, "kinetic_energy": "Pb 88%"}, {"frequency_cm-1": 83, "symmetry": "Ag", "relative_intensity": null, "raman_active": true, "kinetic_energy": "Pb 94%"}, {"frequency_cm-1": 83, "symmetry": "B3u (∥ a)", "relative_intensity": 1, "raman_active": false, "kinetic_energy": "Br 74%, Pb 26%"}, {"frequency_cm-1": 86, "symmetry": "Ag", "relative_intensity": null, "raman_active": true, "kinetic_energy": "Pb 82%, Br 16%"}, {"frequency_cm-1": 87, "symmetry": "B3u (∥ a)", "relative_intensity": 10, "raman_active": false, "kinetic_energy": "Br 83%, Pb 17%"}, {"frequency_cm-1": 88, "symmetry": "Ag", "relative_intensity": null, "raman_active": true, "kinetic_energy": "Br 82%, Pb 18%"}, {"frequency_cm-1": 89, "symmetry": "B2g", "relative_intensity": null, "raman_active": true, "kinetic_energy": "Pb 53%, Br 46%"}, {"frequency_cm-1": 92, "symmetry": "B1g", "relative_intensity": null, "raman_active": true, "kinetic_energy": "Br 94%"}, {"frequency_cm-1": 92, "symmetry": "B2g", "relative_intensity": null, "raman_active": true, "kinetic_energy": "Pb 83%"}, {"frequency_cm-1": 93, "symmetry": "Au", "relative_intensity": null, "raman_active": false, "kinetic_energy": "Br 71%, Pb 28%"}, {"frequency_cm-1": 94, "symmetry": "B2u (∥ b)", "relative_intensity": 2, "raman_active": false, "kinetic_energy": "Br 80%, Pb 19%"}, {"frequency_cm-1": 96, "symmetry": "B3g", "relative_intensity": null, "raman_active": true, "kinetic_energy": "Br 94%"}, {"frequency_cm-1": 97, "symmetry": "B2u (∥ b)", "relative_intensity": 0, "raman_active": false, "kinetic_energy": "Pb 85%"}, {"frequency_cm-1": 98, "symmetry": "Au", "relative_intensity": null, "raman_active": false, "kinetic_energy": "Pb 76%, Br 23%"}, {"frequency_cm-1": 101, "symmetry": "B1u (∥ c)", "relative_intensity": 0, "raman_active": false, "kinetic_energy": "Br 90%"}, {"frequency_cm-1": 102, "symmetry": "B1u (∥ c)", "relative_intensity": 0, "raman_active": false, "kinetic_energy": "Pb 88%"}, {"frequency_cm-1": 104, "symmetry": "B3u (∥ a)", "relative_intensity": 0, "raman_active": false, "kinetic_energy": "Br 78%, Pb 21%"}, {"frequency_cm-1": 108, "symmetry": "Ag", "relative_intensity": null, "raman_active": true, "kinetic_energy": "Br 92%"}, {"frequency_cm-1": 110, "symmetry": "B3u (∥ a)", "relative_intensity": 0, "raman_active": false, "kinetic_energy": "Pb 81%, Br 17%"}, {"frequency_cm-1": 112, "symmetry": "B2g", "relative_intensity": null, "raman_active": true, "kinetic_energy": "Br 81%, Pb 18%"}, {"frequency_cm-1": 119, "symmetry": "B1u (∥ c)", "relative_intensity": 1, "raman_active": false, "kinetic_energy": "Br 98%"}, {"frequency_cm-1": 122, "symmetry": "B2g", "relative_intensity": null, "raman_active": true, "kinetic_energy": "Br 87%"}, {"frequency_cm-1": 125, "symmetry": "B1g", "relative_intensity": null, "raman_active": true, "kinetic_energy": "Pb 97%"}, {"frequency_cm-1": 125, "symmetry": "B3g", "relative_intensity": null, "raman_active": true, "kinetic_energy": "Pb 98%"}, {"frequency_cm-1": 137, "symmetry": "B2g", "relative_intensity": null, "raman_active": true, "kinetic_energy": "Pb 92%"}, {"frequency_cm-1": 139, "symmetry": "B3u (∥ a)", "relative_intensity": 0, "raman_active": false, "kinetic_energy": "Pb 98%"}, {"frequency_cm-1": 139, "symmetry": "Ag", "relative_intensity": null, "raman_active": true, "kinetic_energy": "Pb 99%"}, {"frequency_cm-1": 140, "symmetry": "B1u (∥ c)", "relative_intensity": 0, "raman_active": false, "kinetic_energy": "Pb 99%"}, {"frequency_cm-1": 209, "symmetry": "Au", "relative_intensity": null, "raman_active": false, "kinetic_energy": "O 97%", "motion": "stretches Pb–O"}, {"frequency_cm-1": 209, "symmetry": "B2u (∥ b)", "relative_intensity": 39, "raman_active": false, "kinetic_energy": "O 97%", "motion": "stretches Pb–O"}, {"frequency_cm-1": 276, "symmetry": "B3g", "relative_intensity": null, "raman_active": true, "kinetic_energy": "O 98%", "motion": "stretches Pb–O"}, {"frequency_cm-1": 276, "symmetry": "B1g", "relative_intensity": null, "raman_active": true, "kinetic_energy": "O 98%", "motion": "stretches Pb–O"}, {"frequency_cm-1": 290, "symmetry": "Ag", "relative_intensity": null, "raman_active": true, "kinetic_energy": "O 96%", "motion": "stretches Pb–O"}, {"frequency_cm-1": 291, "symmetry": "B2g", "relative_intensity": null, "raman_active": true, "kinetic_energy": "O 95%", "motion": "stretches Pb–O"}, {"frequency_cm-1": 304, "symmetry": "Au", "relative_intensity": null, "raman_active": false, "kinetic_energy": "O 99%", "motion": "stretches Pb–O"}, {"frequency_cm-1": 305, "symmetry": "B2u (∥ b)", "relative_intensity": 0, "raman_active": false, "kinetic_energy": "O 99%", "motion": "stretches Pb–O"}, {"frequency_cm-1": 335, "symmetry": "B3u (∥ a)", "relative_intensity": 43, "raman_active": false, "kinetic_energy": "O 94%", "motion": "stretches Pb–O"}, {"frequency_cm-1": 344, "symmetry": "B3g", "relative_intensity": null, "raman_active": true, "kinetic_energy": "O 98%", "motion": "stretches Pb–O"}, {"frequency_cm-1": 344, "symmetry": "B1g", "relative_intensity": null, "raman_active": true, "kinetic_energy": "O 98%", "motion": "stretches Pb–O"}, {"frequency_cm-1": 354, "symmetry": "B2u (∥ b)", "relative_intensity": 100, "raman_active": false, "kinetic_energy": "O 97%", "motion": "stretches Pb–O"}, {"frequency_cm-1": 354, "symmetry": "Au", "relative_intensity": null, "raman_active": false, "kinetic_energy": "O 97%", "motion": "stretches Pb–O"}, {"frequency_cm-1": 356, "symmetry": "B1u (∥ c)", "relative_intensity": 47, "raman_active": false, "kinetic_energy": "O 94%", "motion": "stretches Pb–O"}, {"frequency_cm-1": 371, "symmetry": "B3g", "relative_intensity": null, "raman_active": true, "kinetic_energy": "O 99%", "motion": "stretches Pb–O"}, {"frequency_cm-1": 372, "symmetry": "B1g", "relative_intensity": null, "raman_active": true, "kinetic_energy": "O 99%", "motion": "stretches Pb–O"}, {"frequency_cm-1": 412, "symmetry": "B1u (∥ c)", "relative_intensity": 20, "raman_active": false, "kinetic_energy": "O 95%", "motion": "stretches Pb–O"}, {"frequency_cm-1": 414, "symmetry": "B3u (∥ a)", "relative_intensity": 7, "raman_active": false, "kinetic_energy": "O 94%", "motion": "stretches Pb–O"}, {"frequency_cm-1": 421, "symmetry": "Ag", "relative_intensity": null, "raman_active": true, "kinetic_energy": "O 96%", "motion": "stretches Pb–O"}, {"frequency_cm-1": 430, "symmetry": "B2g", "relative_intensity": null, "raman_active": true, "kinetic_energy": "O 97%", "motion": "stretches Pb–O"}, {"frequency_cm-1": 466, "symmetry": "Ag", "relative_intensity": null, "raman_active": true, "kinetic_energy": "O 97%", "motion": "stretches Pb–O"}, {"frequency_cm-1": 477, "symmetry": "B1u (∥ c)", "relative_intensity": 0, "raman_active": false, "kinetic_energy": "O 98%", "motion": "stretches Pb–O"}, {"frequency_cm-1": 484, "symmetry": "B2g", "relative_intensity": null, "raman_active": true, "kinetic_energy": "O 96%", "motion": "stretches Pb–O"}, {"frequency_cm-1": 489, "symmetry": "B3u (∥ a)", "relative_intensity": 8, "raman_active": false, "kinetic_energy": "O 98%", "motion": "stretches Pb–O"}]}, "structure": {"cell": {"a": 12.229, "b": 5.876, "c": 9.787}, "sites": [["Pb", "4c", 0.0583, 0.25, 0.2118], ["Pb", "4c", 0.0776, 0.25, 0.5802], ["Pb", "4c", 0.286, 0.25, 0.8698], ["O", "8d", 0.079, 0.0042, 0.3905], ["Br", "4c", 0.3113, 0.25, 0.1966], ["Br", "4c", 0.369, 0.25, 0.5758]], "relaxed_in": "r²SCAN+rVV10", "starting_structure": "a measured one from the Crystallography Open Database"}, "ground_state": {"method": "r²SCAN+rVV10", "program": "dft", "energy_above_hull_meV_per_atom": 0, "magnetic_order": "none"}, "notes_on_the_results": {"notes": ["The Born charges, as means over directions and each element's atoms, are 3.07 for Pb, −2.72 for O and −1.89 for Br. A line's dipole needn't follow from the mean Born charges, since their principal values run from 2.45 to 3.72 for Pb, from −3.55 to −1.98 for O and from −2.76 to −1.38 for Br.", "The remaining notes are on the crystal's structure and ground state.", "The ground state's band edges weren't searched for again with spin–orbit coupling, so its gap with that may be too wide."]}, "run_times": {"this_property": ["r²SCAN+rVV10 finite-difference Γ-point phonons with their ground state (28 atoms, 24 k-points): 2.3 min on 16 vCPUs (AMD EPYC).", "r²SCAN DFPT permittivity and Born charges with their ground state (28 atoms, 24 k-points, further k-points of its own for the field's response): 2.4 min on 16 vCPUs (AMD EPYC).", "Together these used 75 vCPU-minutes."]}}